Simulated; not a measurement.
{"formula": "CuN3", "space_group": "I4_1/amd", "property": "relaxed structure and ground state", "method": {"name": "HSEsol", "program": "dft", "in_general": "The crystal is relaxed with density functional theory in a plane-wave PAW code, using HSEsol, a hybrid of PBEsol with a quarter of exact exchange at short range, with spin. DFT starts from a learned potential's guess (PET-MAD or PET-OMat) where that lies near the starting structure, and from the starting structure too where the guess goes far. A few collinear magnetic orders are tried wherever a moment survives, and the relaxation keeps the starting symmetry unless such an order lowers it. All this is at 0 K, for perfectly ordered crystals, without zero-point energy, spin–orbit coupling, a Hubbard U or long-range dispersion forces. Here r²SCAN relaxes each crystal first and searches its magnetic orders. HSEsol then relaxes it again on a coarser k-mesh, and its energy is corrected to the usual mesh by the change that r²SCAN shows between the two. In HSE06, where we tested it, that leaves an error of about 2 meV per atom in an insulator, and up to 20 in a metal. Where both functionals give a crystal no moments and a gap of over 0.15 eV, and r²SCAN shows that the coarser mesh displaces its structure, that is corrected in the same way.", "caveats": ["HSEsol keeps HSE06's screening length, which HSE06's authors chose partly by its agreement with 13 solids' measured band gaps, and this crystal may have been among them."]}, "structure": {"origin_choice": 2, "cell": {"a": 8.889, "c": 5.846}, "sites": [["Cu", "8c", 0, 0, 0], ["N", "8d", 0, 0, 0.5], ["N", "16h", 0, 0.0295, 0.6924]], "relaxed_in": "HSEsol", "starting_structure": "a measured one from the Crystallography Open Database", "before_relaxation": {"space_group": "I4_1/a", "origin_choice": 2, "cell": {"a": 8.653, "c": 5.594}, "sites": [["Cu", "8c", 0, 0, 0], ["N", "8d", 0, 0, 0.5], ["N", "16f", 0.077, 0.077, 0.375]]}}, "values": {"volume_Å3_per_atom": 14.43, "density_g_per_cm3": 3.04, "formation_energy_eV_per_atom": 0.574, "band_gap_eV": 3.05, "least_direct_gap_eV": 3.05, "magnetic_order": "none"}, "measured": ["The calculation began from the structure of COD 2310148 (Wilsdorf, Acta Crystallographica, 1948, doi:10.1107/S0365110X48000314)."], "notes_on_the_results": {"notes": ["Relaxed CuN₃: space group I4_1/amd, 16 atoms in the primitive cell, 14.43 Å³ per atom, 3.04 g/cm³", "The crystal began in space group I4_1/a with 16 atoms in the primitive cell, and ended within 0.03 Å of this higher symmetry.", "Neighbours: Cu has 2 N at 1.82 Å (180° apart). N1 has 2 N at 1.15 Å (180° apart). N2 has 1 N at 1.15 Å and 1 Cu at 1.82 Å (N–N–Cu 159°). The shortest Cu–Cu distance is 3.47 Å.", "The strongest bonds, judged by their lengths, form chains, and the shortest contact between those is Cu–N at 2.98 Å.", "DFT ends in this structure both from the starting structure and from a learned potential's guess.", "Formation energy: 0.574 eV per atom, from fcc Cu (space group Fm-3m) and N₂ molecules.", "Magnetism: no moments.", "r²SCAN had relaxed the crystal to 12.61 Å³ per atom.", "The first relaxation, in r²SCAN, removed the written distortion, so HSEsol began without it.", "Band gap (HSEsol): 3.05 eV, direct, at Γ. On this structure r²SCAN's gap is 2.04 eV, and direct."]}, "run_times": {"this_calculation": ["The learned potential PET-MAD, first guess at the structure, which DFT may not use (16 atoms): 13 s on 4 vCPUs (Intel Xeon).", "r²SCAN single point, 4 runs (16 atoms): from 4 s (45 k-points) to 22 s (45 k-points, spin-polarised) on 4 vCPUs, summing to 48 s.", "r²SCAN relaxation, 3 runs (16 atoms): from 33 s (32 k-points, 9 steps) to 39 s (45 k-points, 11 steps) on 4 vCPUs (AMD EPYC), summing to 1.8 min.", "r²SCAN relaxation (16 atoms, 256 k-points, 2 steps): 6 s on 16 vCPUs (AMD EPYC).", "HSEsol relaxation, 2 runs (16 atoms, 45 k-points): 66 s (2 steps) and 9.0 min (19 steps) on 16 vCPUs (AMD EPYC).", "r²SCAN single point with band energies, 2 runs (16 atoms, 45 k-points): 5 s (bands at 3 k-points) and 8 s (bands at 36 k-points) on 4 vCPUs (AMD EPYC).", "HSEsol single point with band energies (16 atoms, 45 k-points, bands at 1 k-point): 27 s on 16 vCPUs (AMD EPYC).", "Together these used 3.0 vCPU-hours."]}}